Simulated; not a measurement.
{"material": "amorphous SiO₂/largely crystalline HfO₂ with an oxide layer of 75% Ce and 25% Ta", "family": "dipole layers between amorphous silica and largely crystalline hafnia", "design": {"dopant": "Ce", "codopant": "Ta", "share": 25}, "added_cations_1e14_per_cm2": {"Ce": 5.44, "Ta": 1.81}, "method": "Learned potentials made this structure. NEP89 quenched the two films, and PET-MAD relaxed them, and then, with every mass set to 25 u, melted the middle of the stack at 5000 K, held it at 3200 K for 4.5 ps, cooled it to 1400 K in 9 ps and then to 100 K, and relaxed it. r²SCAN at 500 eV (PAW, Γ point, dipole correction) then relaxed it for up to 12 steps, towards 0.12 eV/Å. Atoms tagged 0 stayed where the potentials put them, and those tagged 2 moved as one body. The undoped stacks' and crystalline oxides' values were calculated beforehand in the DFT code, with the same PAW files. A threshold shift is the vacuum step of a blank, which is the same stack with a layer of HfO₂, less this stack's.", "check_against_measurements": "This method missed its check: for six elements, differences between mean shifts were 0.32 V off, where 0.25 was allowed and predicting no change gives 0.44. That supports a large change's direction, and not its size. The other quantities are unchecked. No measured shift was compared for Ce.", "limits": "There is no silicon channel, gate metal or fixed charge, and the layer was put at the interface by hand. The potentials have no explicit long-range electrostatics. PET-MAD's energies favour large dipoles more than r²SCAN's do, so it probably exaggerates differences between layers. The slab's free faces can set its gap. The melt's height is fixed by an assumed volume for each oxide, which the added thickness mostly repeats.", "note": "This is one small glass. Its step scatters from glass to glass by 0.6 to 1.2 V, depending on the layer, so only the mean of many is a prediction. A state's shares are as the DFT code divides it among the atoms, and another division would give other shares.", "zero_of_the_shifts": "The blank only adds HfO₂ to HfO₂, which should shift nothing, yet its vacuum step lies 0.26 ± 0.05 V from that of the stack with no layer, for an unknown cause. So the zero of these shifts is unsure by about that much, and those from the blank were mostly more negative than the measured ones.", "threshold_shift_of_all_cells_V": {"mean": -0.373, "standard_error": 0.055, "cells": 120, "mean_from_the_stack_with_no_layer": -0.098}, "r2SCAN": {"vacuum_step_hafnia_less_silica_eV": -0.841, "slab_gap_eV": 1.235, "highest_filled_state_shares": {"Si": 0.0, "O": 0.95, "Hf": 0.05, "Ce": 0.0, "Ta": 0.0}, "lowest_empty_state_shares": {"Si": 0.0, "O": 0.04, "Hf": 0.0, "Ce": 0.96, "Ta": 0.0}, "threshold_shift_V": -0.407, "largest_force_left_eV_per_angstrom": 0.082, "dopants": {"Ce": {"effective_coordination_number": 4.9, "oxygen_bond_angstrom": 2.222, "share_of_its_oxygens_on_Si": 0.29, "share_of_its_oxygens_on_Hf": 0.46}, "Ta": {"effective_coordination_number": 5.25, "oxygen_bond_angstrom": 1.947, "share_of_its_oxygens_on_Si": 0.18, "share_of_its_oxygens_on_Hf": 0.55}}, "Si_O_Si_bridges": 42, "oxygens_on_one_Si": 12, "O_O_bonds": 0}, "structure_from_the_learned_potentials": {"cell_angstrom": [10.5, 10.5, 30.0], "elements": "Si O O O O O O Si O Si O O Si O Si Si O O O O O O O Si O Si Si Si O Si O O Si O Si O O O Si Si O O O O O O Si Si O O O O O O Si Si O O O O O Si Si O O O O Si O Si O Si Hf O O Hf O O Hf Hf Hf O O Hf O O Hf O O O O O O Hf Hf O O Hf O O O O O O O O Hf O O Hf O O Hf Hf O O Hf O O O O O O Hf O Hf O O O Hf O O O Hf Hf Hf Hf O O O O O Hf Hf Ce O O O Ta Ce O O Ce O Ce Ta O Ce O Ce O O O O O O O O O", "tags": "1110101010101110100110010101011000111110100101100001110011010011010000012111122211122211212122121112111211122212212212112221211112122121212122221111111111111111111111111", "positions_angstrom": [[8.25, 3.206, 11.818], [1.536, 2.276, 12.105], [3.337, 5.722, 14.268], [4.388, 4.452, 6.369], [2.937, 9.383, 11.771], [7.135, 4.186, 6.302], [3.208, 4.202, 12.075], [8.097, 5.47, 6.677], [7.291, 2.006, 12.393], [2.338, 1.19, 6.113], [6.381, 1.253, 10.111], [5.652, 2.505, 7.746], [5.948, 7.594, 9.873], [6.956, 6.371, 10.244], [2.859, 3.96, 19.653], [0.326, 8.301, 8.738], [8.601, 7.725, 11.907], [5.387, 7.601, 8.346], [7.51, 8.94, 7.28], [5.964, 10.267, 12.376], [2.59, 6.752, 11.995], [2.685, 3.723, 8.081], [7.8, 0.941, 7.87], [0.489, 1.884, 10.947], [9.202, 10.196, 5.724], [6.986, 0.638, 11.507], [0.176, 9.542, 6.056], [3.664, 7.935, 12.032], [9.549, 5.746, 5.976], [3.093, 2.604, 11.755], [8.409, 10.356, 11.26], [5.148, 8.707, 6.085], [6.307, 1.23, 8.518], [0.181, 9.492, 7.67], [1.376, 9.41, 11.256], [4.025, 1.74, 12.725], [9.429, 8.403, 9.558], [4.749, 7.629, 10.915], [7.347, 5.063, 9.404], [5.132, 10.328, 6.341], [0.498, 9.033, 12.594], [1.743, 5.409, 6.141], [5.978, 4.854, 8.583], [8.438, 4.242, 13.017], [0.517, 6.892, 7.948], [3.279, 2.197, 10.13], [2.473, 5.396, 12.914], [0.481, 6.482, 6.374], [0.49, 7.967, 5.588], [2.345, 2.781, 5.656], [3.814, 0.568, 5.796], [6.9, 8.863, 10.076], [1.428, 8.462, 9.923], [9.639, 3.13, 16.36], [2.765, 4.144, 6.511], [6.256, 7.944, 7.016], [7.731, 3.898, 10.436], [5.526, 6.601, 15.474], [8.501, 5.274, 8.253], [7.369, 4.303, 16.581], [6.557, 0.323, 5.678], [7.849, 10.387, 6.609], [4.077, 7.028, 14.887], [0.74, 0.291, 10.733], [1.267, 0.123, 5.484], [0.815, 2.572, 9.525], [5.297, 0.058, 7.967], [2.272, 2.344, 8.826], [1.971, 1.234, 7.697], [5.749, 4.013, 7.192], [7.004, 6.656, 6.397], [8.394, 8.803, 10.735], [9.943, 2.165, 24.081], [3.339, 0.491, 16.892], [6.901, 3.926, 20.904], [0.45, 5.752, 20.333], [9.855, 0.334, 20.506], [3.545, 3.914, 24.508], [2.102, 7.413, 22.986], [4.693, 5.662, 24.074], [3.284, 0.579, 19.069], [1.583, 8.084, 18.357], [0.023, 1.383, 14.697], [9.941, 5.664, 24.09], [5.943, 5.663, 22.489], [5.985, 0.412, 24.455], [0.51, 2.048, 20.364], [2.25, 2.595, 18.928], [8.793, 7.416, 24.516], [8.842, 7.199, 14.746], [8.796, 0.421, 24.516], [7.495, 7.238, 17.196], [8.794, 3.913, 24.511], [4.692, 9.16, 24.08], [8.35, 7.44, 19.104], [0.692, 9.158, 22.504], [9.881, 7.491, 20.567], [8.376, 0.35, 19.032], [7.381, 2.175, 18.911], [0.736, 3.916, 24.454], [7.121, 7.35, 20.778], [4.777, 4.3, 16.941], [1.895, 3.858, 20.956], [3.22, 9.161, 22.692], [7.136, 0.469, 20.812], [2.106, 10.129, 14.7], [2.047, 9.287, 16.683], [8.472, 2.166, 22.692], [0.736, 0.414, 24.454], [7.358, 7.415, 22.983], [4.903, 6.326, 18.499], [3.544, 7.412, 24.507], [9.944, 9.164, 24.091], [5.803, 5.678, 20.39], [8.471, 9.167, 22.705], [3.217, 5.663, 22.691], [4.43, 2.393, 16.603], [0.699, 2.164, 22.499], [7.162, 5.503, 18.882], [0.118, 9.133, 15.9], [0.691, 5.667, 22.502], [3.223, 2.162, 22.698], [5.986, 3.919, 24.455], [5.927, 2.169, 20.321], [3.545, 0.411, 24.511], [3.233, 7.272, 19.192], [1.372, 0.027, 18.297], [4.63, 0.504, 20.638], [9.999, 1.945, 18.596], [7.359, 0.416, 22.988], [1.889, 7.412, 20.796], [8.47, 5.666, 22.701], [5.984, 7.409, 24.45], [5.612, 9.197, 20.417], [7.356, 3.916, 22.982], [0.558, 9.152, 20.028], [4.692, 2.163, 24.087], [8.709, 10.222, 14.265], [5.946, 2.169, 22.504], [9.752, 5.876, 18.667], [0.735, 7.415, 24.464], [5.946, 9.159, 22.497], [2.107, 3.912, 22.982], [2.108, 0.412, 22.984], [4.628, 0.11, 13.991], [9.993, 3.892, 20.352], [8.183, 0.543, 16.833], [4.411, 4.005, 20.103], [0.19, 10.056, 14.263], [8.144, 1.925, 15.232], [9.565, 2.374, 11.414], [1.919, 0.426, 20.749], [9.455, 6.232, 13.158], [5.78, 1.818, 15.276], [8.731, 3.891, 18.394], [6.118, 5.63, 17.038], [4.576, 7.381, 20.76], [7.828, 8.871, 15.825], [3.232, 7.782, 16.045], [0.972, 1.991, 16.694], [0.905, 5.268, 13.216], [6.995, 9.243, 18.948], [2.242, 5.35, 19.05], [9.492, 9.093, 18.637], [4.265, 8.046, 13.56], [5.912, 9.518, 15.213], [2.59, 2.908, 15.95], [4.003, 9.171, 18.969], [4.806, 1.882, 18.535]]}, "structure_after_r2SCAN": {"cell_angstrom": [10.5, 10.5, 30.0], "elements": "Si O O O O O O Si O Si O O Si O Si Si O O O O O O O Si O Si Si Si O Si O O Si O Si O O O Si Si O O O O O O Si Si O O O O O O Si Si O O O O O Si Si O O O O Si O Si O Si Hf O O Hf O O Hf Hf Hf O O Hf O O Hf O O O O O O Hf Hf O O Hf O O O O O O O O Hf O O Hf O O Hf Hf O O Hf O O O O O O Hf O Hf O O O Hf O O O Hf Hf Hf Hf O O O O O Hf Hf Ce O O O Ta Ce O O Ce O Ce Ta O Ce O Ce O O O O O O O O O", "tags": "1110101010101110100110010101011000111110100101100001110011010011010000012111122211122211212122121112111211122212212212112221211112122121212122221111111111111111111111111", "positions_angstrom": [[8.276, 3.222, 11.819], [1.593, 2.316, 12.074], [3.331, 5.807, 14.169], [4.388, 4.452, 6.369], [2.974, 9.462, 11.668], [7.135, 4.186, 6.302], [3.224, 4.286, 11.962], [8.097, 5.47, 6.677], [7.322, 2.012, 12.37], [2.338, 1.19, 6.113], [6.388, 1.292, 10.105], [5.652, 2.505, 7.746], [5.967, 7.619, 9.856], [6.97, 6.397, 10.223], [3.064, 4.106, 19.283], [0.326, 8.301, 8.738], [8.527, 7.755, 11.922], [5.387, 7.601, 8.346], [7.51, 8.94, 7.28], [5.958, 10.268, 12.316], [2.562, 6.837, 11.918], [2.685, 3.723, 8.081], [7.8, 0.941, 7.87], [0.521, 1.932, 10.937], [9.202, 10.196, 5.724], [6.995, 0.649, 11.482], [0.176, 9.542, 6.056], [3.659, 8.003, 11.953], [9.549, 5.746, 5.976], [3.136, 2.674, 11.699], [8.424, 10.386, 11.215], [5.148, 8.707, 6.085], [6.307, 1.23, 8.518], [0.181, 9.492, 7.67], [1.408, 9.454, 11.174], [4.12, 1.87, 12.663], [9.462, 8.382, 9.604], [4.772, 7.638, 10.895], [7.347, 5.08, 9.401], [5.132, 10.328, 6.341], [0.52, 9.017, 12.476], [1.743, 5.409, 6.141], [5.978, 4.854, 8.583], [8.466, 4.172, 13.098], [0.517, 6.892, 7.948], [3.302, 2.198, 10.1], [2.478, 5.464, 12.811], [0.481, 6.482, 6.374], [0.49, 7.967, 5.588], [2.345, 2.781, 5.656], [3.814, 0.568, 5.796], [6.919, 8.892, 10.03], [1.48, 8.508, 9.852], [9.836, 3.344, 16.051], [2.765, 4.144, 6.511], [6.256, 7.944, 7.016], [7.76, 3.962, 10.477], [5.634, 6.671, 15.193], [8.501, 5.274, 8.253], [7.488, 4.334, 16.224], [6.557, 0.323, 5.678], [7.849, 10.387, 6.609], [4.129, 7.09, 14.763], [0.754, 0.342, 10.703], [1.267, 0.123, 5.484], [0.824, 2.624, 9.516], [5.297, 0.058, 7.967], [2.272, 2.344, 8.826], [1.971, 1.234, 7.697], [5.749, 4.013, 7.192], [7.004, 6.656, 6.397], [8.392, 8.822, 10.733], [10.136, 2.294, 23.729], [3.53, 0.626, 16.527], [7.097, 4.059, 20.562], [0.666, 5.897, 19.998], [10.06, 0.501, 20.19], [3.738, 4.043, 24.156], [2.296, 7.542, 22.634], [4.887, 5.791, 23.722], [3.498, 0.706, 18.751], [1.706, 8.248, 18.12], [0.089, 1.476, 14.416], [10.134, 5.793, 23.738], [6.136, 5.792, 22.137], [6.178, 0.541, 24.103], [0.736, 2.177, 20.018], [2.474, 2.745, 18.54], [8.987, 7.544, 24.164], [9.153, 7.496, 14.632], [8.99, 0.55, 24.164], [7.669, 7.305, 16.868], [8.988, 4.042, 24.159], [4.885, 9.289, 23.728], [8.56, 7.559, 18.773], [0.886, 9.287, 22.152], [10.061, 7.604, 20.263], [8.582, 0.501, 18.717], [7.59, 2.33, 18.615], [0.929, 4.045, 24.102], [7.304, 7.496, 20.408], [4.894, 4.445, 16.706], [2.113, 3.985, 20.592], [3.414, 9.29, 22.34], [7.331, 0.572, 20.453], [2.153, 10.205, 14.473], [2.161, 9.435, 16.448], [8.665, 2.294, 22.34], [0.93, 0.543, 24.102], [7.551, 7.544, 22.63], [5.118, 6.48, 18.176], [3.738, 7.541, 24.154], [10.137, 9.293, 23.739], [5.986, 5.808, 20.054], [8.664, 9.296, 22.353], [3.41, 5.792, 22.339], [4.576, 2.554, 16.329], [0.893, 2.292, 22.146], [7.346, 5.584, 18.544], [0.188, 9.372, 15.791], [0.884, 5.796, 22.15], [3.417, 2.29, 22.345], [6.179, 4.048, 24.102], [6.123, 2.305, 19.994], [3.739, 0.54, 24.158], [3.427, 7.425, 18.829], [1.566, 0.212, 17.981], [4.831, 0.619, 20.312], [10.208, 2.086, 18.251], [7.552, 0.544, 22.636], [2.089, 7.529, 20.463], [8.663, 5.795, 22.349], [6.178, 7.538, 24.098], [5.819, 9.321, 20.049], [7.549, 4.045, 22.63], [0.733, 9.272, 19.759], [4.885, 2.292, 23.735], [8.735, 10.32, 14.059], [6.139, 2.298, 22.152], [9.946, 6.011, 18.344], [0.928, 7.544, 24.112], [6.139, 9.288, 22.145], [2.3, 4.041, 22.63], [2.302, 0.54, 22.631], [4.591, 0.174, 13.908], [10.218, 4.022, 20.0], [8.357, 0.758, 16.562], [4.61, 4.146, 19.756], [0.167, 10.121, 14.085], [8.228, 2.224, 14.97], [9.602, 2.42, 11.422], [2.135, 0.568, 20.41], [9.48, 6.287, 13.157], [5.947, 1.954, 15.056], [8.938, 4.016, 18.107], [6.298, 5.722, 16.744], [4.751, 7.517, 20.404], [7.845, 9.108, 15.699], [3.36, 7.844, 15.973], [1.114, 2.132, 16.324], [0.913, 5.271, 13.104], [7.175, 9.387, 18.527], [2.447, 5.499, 18.696], [9.665, 9.23, 18.364], [4.246, 8.143, 13.476], [5.905, 9.626, 15.165], [2.758, 3.014, 15.578], [4.207, 9.312, 18.601], [5.01, 2.004, 18.224]]}, "run_times": ["melt and quench of 2 cells with the learned potential PET-MAD, 64 runs (169 atoms): 2,068 to 5,326 s each on 4 vCPUs (AMD EPYC, Intel Xeon).", "r²SCAN relaxation, 127 runs (169 atoms): 461 to 5,617 s each on 16 vCPUs (AMD EPYC, Intel Xeon).", "HSE06 single point, 4 runs (169 atoms): 771 to 1,297 s each on 16 vCPUs (AMD EPYC, Intel Xeon)."]}